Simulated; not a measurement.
{"material": "P6₃/mmc C(0001) on Pm-3m LiTl(111)", "family": "joints between two conductors", "design": {"substrate": "LiTl", "film": "C P6_3/mmc", "fit": 1}, "method": "One abrupt interface between two stoichiometric slabs in vacuum, at 0 K, with the film strained to the substrate. Indices are on the axes of each space group's standard setting. Each crystal was relaxed beforehand in r²SCAN+rVV10 in VASP. The learned potential PET-MAD ranked its faces and endings, and with D3 chose the arrangement, and but for magnetic metals and some other magnets set the film's thinning and inner displacements and each slab's far face, which DFT holds as they are. r²SCAN+rVV10 in our DFT code (PAW, 480 eV, dipole correction) relaxed up to 6 Å on each side of the interface, and the same atoms of each slab alone, for up to three pairs of endings. The values are those of the pair with the highest work of separation less the cost of its two cuts, which is the potential's less what the bare slabs gain in DFT.", "check_against_measurements": {"summary": "The works were compared with published values for 30 pairs. The 6 pairs of solid elements, whose values rest on estimated surface energies, were 0.27 J/m² off (root mean square), but the 24 of a metal on a carbide, nitride or boride, mostly measured as liquid drops and then raised by 28% (the median by which the solid metals' calculated surface energies exceed their liquids' measured surface tensions), were 1.3 J/m² too high on average, and their differences hardly beat predicting none (1.15 against 1.26 J/m²). The work functions of 41 faces, nearly all of elements, were 0.31 eV off, and 0.11 eV too low on average. Works between other compounds, and the distance, are unchecked. About a fifth of the library was added after this comparison: most of its magnets, ordered alloys and semimetals, every crystal of over 24 atoms, and those with Pr, Nd or a noble gas.", "properties": {"work of separation": {"bar": "missed, with an error in a change of 1.18 J/m², against a bar of 0.45 and 1.44 for predicting no change", "least_change_taken_as_resolved": "1.45 J/m²"}, "contact potential": {"bar": "missed, with an error in a change of 0.41 eV, against a bar of 0.30 and 0.82 for predicting no change", "least_change_taken_as_resolved": "0.45 eV"}}}, "warnings": ["Nothing tests how far the two crystals would react in time, or whether this interface could be grown. Other faces, endings or oxygen contents can give very different values."], "caution": "Some of these results are doubtful; see the notes after them.", "substrate": {"formula": "LiTl", "space_group": "Pm-3m", "lattice_lengths_A": [3.43, 3.43, 3.43], "face": "(111)", "cells_in_the_ending": 1, "outer_planes_before_relaxing": "Li, Tl at 1.0 Å, Li at 2.0 Å, Tl at 3.0 Å", "on_the_relaxed_bare_face": "each element's outermost atom lies at a depth of 0.0 Å for Li and 0.9 Å for Tl", "bare_work_function_eV": 3.2}, "film": {"formula": "C", "space_group": "P6_3/mmc", "lattice_lengths_A": [2.456, 2.456, 6.64], "face": "(0001)", "cells_in_the_ending": 1, "outer_planes_before_relaxing": "C₂, C₂ at 3.3 Å", "note": "The lattice lengths are the unstrained crystal's, and the bare levels the strained film's.", "bare_work_function_eV": 4.17}, "fit": "4 cells of C(0001) on 1 of LiTl(111), with [2-1-10] along [10-1], in 20.4 Å² and 44 atoms; the film is strained by −1.2% and −1.2% in the plane and +0.2% along its normal", "values": {"work_of_separation_J_per_m2": 0.4, "shortest_distance_across_A": 2.59, "contact_potential_eV": 0.97}, "standard_errors": {}, "definitions": {"work_of_separation_J_per_m2": "The energy to part the interface into two relaxed slabs, with the film still strained.", "shortest_distance_across_A": "The shortest distance between an atom of the substrate and one of the film.", "contact_potential_eV": "The film's work function less the substrate's, on the bare faces that join."}, "search": ["the learned potential PET-MAD, with D3's dispersion, relaxed 32 placings of 2 pairs of endings, and has a work of separation of 0.35 J/m² for this one", "LiTl ends, before relaxing and in one cell of its face, in Li, Tl at 1.0 Å, Li at 2.0 Å, Tl at 3.0 Å", "C ends, before relaxing and in one cell of its face, in C₂, C₂ at 3.3 Å"], "other_endings": ["in the same DFT with LiTl ending in Tl, Li at 1.0 Å, Tl at 2.0 Å, Li at 3.0 Å, which ranks 0.08 J/m² behind: contact potential +0.31 eV and work of separation 0.32 J/m², with a bare work function of 3.86 eV for LiTl and C–Tl nearest across (its joined cell's furthest atom, of Li, moved 0.16 Å; less sure, for a rearranged bare slab)"], "bonding": "shortest distance across 2.59 Å (C–Li, the film's atom first); contacts within 1.17 times their covalent radii and 0.7 Å of both atoms' shortest: none", "structure": {"cell_A": [[4.85, 0.0, 0.0], [-2.425, 4.201, 0.0], [0.0, 0.0, 38.4]], "symbols": "Tl Li Tl Li Tl Li Tl Li Tl Li Tl Li C C C C C C C C C C C C C C C C C C C C C C C C C C C C C C C C", "substrate_atoms": 12, "positions_from_the_learned_potential_A": [[-0.01, 2.8, 7.54], [2.42, 1.4, 8.52], [2.42, 4.2, 9.29], [-0.01, 2.8, 10.51], [2.42, 1.4, 11.35], [4.85, 0.0, 12.39], [0.01, 2.79, 13.49], [2.44, 1.39, 14.26], [-2.4, 4.18, 15.47], [0.03, 2.77, 16.38], [2.46, 1.37, 17.2], [-2.39, 4.16, 18.42], [1.32, 3.42, 30.86], [2.54, 2.72, 30.86], [1.34, 3.43, 27.33], [1.34, 2.03, 27.33], [2.47, 2.77, 23.85], [-1.16, 2.07, 23.85], [2.41, 2.79, 20.49], [2.41, 1.39, 20.5], [-1.1, 3.42, 30.86], [0.11, 2.72, 30.86], [-1.09, 3.43, 27.33], [-1.09, 2.03, 27.33], [0.05, 2.77, 23.85], [1.26, 2.07, 23.85], [-0.01, 2.79, 20.47], [-0.01, 1.39, 20.48], [2.54, 1.32, 30.86], [3.75, 0.62, 30.86], [2.55, 1.33, 27.33], [0.12, 4.13, 27.33], [3.69, 0.67, 23.85], [-2.38, 4.17, 23.85], [3.63, 0.69, 20.49], [1.2, 3.49, 20.49], [0.11, 1.32, 30.86], [1.32, 0.62, 30.86], [0.12, 1.33, 27.33], [-2.3, 4.13, 27.33], [1.26, 0.67, 23.85], [0.05, 4.17, 23.85], [1.2, 0.69, 20.49], [-1.22, 3.49, 20.49]], "relaxed_positions_A": [[-0.01, 2.8, 7.54], [2.42, 1.4, 8.52], [2.42, 4.2, 9.29], [-0.01, 2.8, 10.51], [2.42, 1.4, 11.35], [4.85, 0.0, 12.39], [0.03, 2.78, 13.46], [2.45, 1.38, 14.21], [-2.42, 4.19, 15.39], [0.03, 2.77, 16.38], [2.47, 1.36, 17.11], [-2.39, 4.16, 18.35], [1.31, 3.43, 30.76], [2.52, 2.73, 30.76], [1.32, 3.43, 27.23], [1.32, 2.03, 27.23], [2.5, 2.75, 23.88], [-1.14, 2.05, 23.88], [2.4, 2.8, 20.58], [2.4, 1.4, 20.58], [-1.12, 3.43, 30.76], [0.1, 2.73, 30.76], [-1.1, 3.43, 27.23], [-1.1, 2.03, 27.23], [0.07, 2.75, 23.88], [1.28, 2.05, 23.88], [-0.02, 2.8, 20.57], [-0.03, 1.4, 20.58], [2.52, 1.33, 30.76], [3.74, 0.63, 30.76], [2.54, 1.33, 27.23], [0.11, 4.13, 27.23], [3.71, 0.65, 23.88], [-2.36, 4.15, 23.88], [3.61, 0.7, 20.58], [1.19, 3.5, 20.58], [0.1, 1.33, 30.76], [1.31, 0.63, 30.76], [0.11, 1.33, 27.23], [-2.31, 4.13, 27.23], [1.28, 0.65, 23.88], [0.07, 4.15, 23.88], [1.19, 0.7, 20.58], [-1.24, 3.5, 20.57]], "largest_force_eV_per_A": 0.065}, "notes_on_the_results": {"warnings": ["C has few states at its Fermi level, which its faces, strain or doping can therefore move, and it's calculated without spin–orbit coupling.", "The joined cell has rearranged, moving an atom of C in C by 1.4 Å, and another search could end elsewhere.", "Alone, the slab of C has rearranged, moving an atom of C by 1.4 Å, much as in the joined cell. Its bare levels are that slab's, and the work is measured against it."]}, "run_times": ["structure search with the learned potential PET-MAD and D3 (44 atoms): 188 s on 16 vCPUs (AMD EPYC).", "r²SCAN+rVV10 relaxation of a slab in our DFT code, 5 runs (12 to 44 atoms): 20 to 73 s each on 16 vCPUs (AMD EPYC).", "r²SCAN+rVV10 single point of a slab in our DFT code, 5 runs (12 to 44 atoms): 19 to 161 s each on 16 vCPUs (AMD EPYC)."]}